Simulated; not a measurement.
{"formula": "KZn2(BO3)Br2", "space_group": "R32", "property": "lattice thermal conductivity", "of": {"temperature_K": 300}, "method": {"name": "the phonons' Boltzmann equation with three-phonon, four-phonon and isotope scattering, and wave-like tunnelling between branches, on forces from r²SCAN", "program": "The DFT code, and phono3py 4.13, with our own scripts for the force constants, the four-phonon rates and the isotopes' scattering", "known_error": "In our test of r²SCAN near 300 K on 44 crystals that are bonded in three dimensions, it lay typically 13% above single crystals' measured values and 50% above polycrystals', and one in ten was off by a factor of 2. Our first tests had four-phonon rates from the quartic constants alone. With this record's method, on r²SCAN's or r²SCAN+rVV10's forces from the DFT code, 68 crystals' conductivities near 300 K lay a median of 12% above their measured values, and missed them by a factor of 1.3 on average. Most of those have no molecular ion."}, "notes": ["The crystal is taken as perfectly ordered, and any mixing of its elements on one kind of site, as in a solid solution, would usually lower the conductivity, and greatly if their masses differ widely.", "The conductivity is a mean over directions, for the perfect lattice as it is at 0 K, whether or not that survives to this temperature.", "The force constants were fitted to the forces in 158 randomly displaced supercells, with Born charges found by perturbation theory with r²SCAN.", "The strongest bonds set the cubic forces' share, which says little of a loosely held atom.", "The carriers' medians are weighted by the heat that each mode carries, and that of the free path needn't be the product of the other two. These medians follow whichever modes still carry the heat, so more scattering can raise them.", "Branches are counted from the lowest at each wavevector.", "The phonons' mesh has 1,089 wavevectors, and a listed mode's share of the heat is that of all its equivalent wavevectors together. The modes nearest Γ also stand for the longer waves that the mesh misses, so their shares, and those of the lowest frequencies, depend on the mesh. The four-phonon rates are sampled at random, so the lifetime and share of a mode that is scattered mostly that way can be far off.", "Tunnelling between branches is in the conductivity, and is left out of the shares of the heat and of the medians.", "Wavevectors q are in the reciprocal axes of the conventional cell.", "The remaining notes are on the crystal's structure and ground state.", "The gap in r²SCAN is typically 20 to 30% too narrow, by our tests."], "structure": {"cell": {"a": 4.967, "c": 28.367}, "sites": [["K", "3a", 0, 0, 0], ["Zn", "6c", 0, 0, 0.1917], ["B", "3b", 0, 0, 0.5], ["O", "9e", 0.7234, 0, 0.5], ["Br", "6c", 0, 0, 0.2763]], "relaxed_in": "r²SCAN", "starting_structure": "a calculated one from the Open Quantum Materials Database"}, "values": {"conductivity_W_per_m_K": 1.4, "conductivity_by_axis_W_per_m_K": {"a": 1.7, "b": 1.7, "c": 0.84}, "isotopically_pure_conductivity_W_per_m_K": 1.4, "conductivity_in_100_nm_grains_W_per_m_K": 1.2, "conductivity_by_axis_within_one_100_nm_grain_W_per_m_K": {"a": 1.5, "b": 1.5, "c": 0.65}, "frequency_below_which_heat_is_carried_in_100_nm_grains_cm-1": {"50%": 49, "90%": 151}, "percent_of_heat_by_the_lowest_three_branches_in_100_nm_grains": 47, "lattice_thermal_diffusivity_mm2_per_s": 0.96, "isochoric_heat_capacity_MJ_per_m3_K": 1.44, "heat_carriers": {"median_free_path_nm": null, "median_speed_km_per_s": 1.5, "median_lifetime_ps": null, "percent_of_heat_capacity_that_carries_half_the_heat": null}, "frequency_below_which_heat_is_carried_cm-1": {"50%": 46, "90%": 149}, "percent_of_heat_by_frequency_cm-1": {"0 to 20": 17, "20 to 40": 25, "40 to 60": 22, "60 to 80": 11, "80 to 100": 8, "100 to 120": 3, "120 to 140": 1, "140 to 160": 6, "160 to 180": 3, "over 180": 4}, "percent_of_heat_by_branch": {"1": 16, "2": 18, "3": 17, "4": 6, "5": 8, "6": 8, "7 to 27": 26}, "modes_that_carry_the_most_heat": [{"branch": 1, "at": "q = (1/11, 0, 0)", "equivalent_wavevectors": 6, "frequency_cm-1": 10, "speed_km_per_s": 1.4, "lifetime_ps": null, "percent_of_heat": null}, {"branch": 1, "at": "q = (1/11, 0, 1/3)", "equivalent_wavevectors": 6, "frequency_cm-1": 12, "speed_km_per_s": 1.5, "lifetime_ps": null, "percent_of_heat": null}, {"branch": 2, "at": "q = (1/11, 0, 1/3)", "equivalent_wavevectors": 6, "frequency_cm-1": 16, "speed_km_per_s": 1.6, "lifetime_ps": null, "percent_of_heat": null}, {"branch": 2, "at": "q = (1/11, 0, 0)", "equivalent_wavevectors": 6, "frequency_cm-1": 17, "speed_km_per_s": 1.6, "lifetime_ps": null, "percent_of_heat": null}, {"branch": 3, "at": "q = (0, 0, 1/3)", "equivalent_wavevectors": 2, "frequency_cm-1": 12, "speed_km_per_s": 3.1, "lifetime_ps": null, "percent_of_heat": null}, {"branch": 1, "at": "q = (0, 1/11, 1/3)", "equivalent_wavevectors": 6, "frequency_cm-1": 14, "speed_km_per_s": 1.6, "lifetime_ps": null, "percent_of_heat": null}, {"branch": 2, "at": "q = (0, 0, 1/3)", "equivalent_wavevectors": 2, "frequency_cm-1": 6, "speed_km_per_s": 1.5, "lifetime_ps": null, "percent_of_heat": null}, {"branch": 1, "at": "q = (0, 0, 1/3)", "equivalent_wavevectors": 2, "frequency_cm-1": 5, "speed_km_per_s": 1.2, "lifetime_ps": null, "percent_of_heat": null}], "heat_capacity_weighted_anharmonic_linewidth_percent_of_frequency": 3.3, "cubic_forces_at_classical_thermal_displacements_percent_of_harmonic": 18, "four_phonon_percent_of_heat_carrying_phonons_scattering": 20, "tunnelling_percent_of_conductivity": 11}, "ground_state": {"method": "r²SCAN", "program": "dft", "energy_above_hull_meV_per_atom": 0, "magnetic_order": "none"}, "notes_on_the_results": {"notes": ["The isotopes' scattering is by Tamura's formula, with each atom's density of modes from our own sum over 37,037 wavevectors, in place of phono3py's widths.", "The four-phonon rates are our own sum of the golden rule. Beside the quartic constants, their amplitude has the cubic ones in second order, which cancel much of the quartic term where stiff bonds swing.", "Resonances, which the three-phonon rates already count, are subtracted from the four-phonon ones, and a rate that then falls below zero is set to zero.", "The conductivity along c may not be converged, since the mesh of phonons has no more wavevectors along c than the coarser one that checks it.", "In a piezoelectric crystal single modes' lifetimes are sensitive to the dynamical quadrupoles, which are left out. So the listed modes have no lifetimes or shares of the heat, and only the speed is given for the carriers.", "The conductivity would be 26% higher without four-phonon scattering, and 2% lower in the relaxation-time approximation.", "Our own correction for the longest sound waves, which phono3py's mesh samples poorly, gives 5% of the conductivity.", "The grains' walls are taken to scatter every phonon. The conductivity in grains includes 0.15 W/(m K) of tunnelling, which was calculated again with the walls' scattering added to the modes' widths. The values by axis within one grain include tunnelling.", "Tunnelling isn't calculated again for the mean values without four-phonon scattering and with one isotope of each element, but is held at 0.15 W/(m K).", "By the fitted force constants, the lowest optical mode at Γ is 34 cm⁻¹, moving the atoms mostly perpendicular to c, with 38% of its kinetic energy on Br, 32% on Zn, 16% on O and 11% on K; and the lowest mode of the waves that double the cell, at q = (0, 0, 3/2), is 20 cm⁻¹, moving the atoms mostly perpendicular to c, with 38% of its kinetic energy on Zn, 33% on Br and 18% on O. Under 40 cm⁻¹ the fit can be off by tens of cm⁻¹, and can hide a weak instability. A mode can be low because its atoms are heavy, so these shares needn't show which atom is held most loosely.", "A separate calculation of its harmonic spectrum, by frozen waves, found no imaginary mode at its own wavevectors."]}, "run_times": {"this_property": ["Drawing of randomly displaced supercells: 1 s on 4 vCPUs (Intel Xeon).", "r²SCAN single point, 146 runs: from 5 s (27 atoms, 6 k-points) to 1.8 min (45 atoms, 4 k-points) on 4 vCPUs, summing to 44 min.", "r²SCAN single point, 16 runs (45 atoms): from 5 s (2×2×2 k-mesh) to 19 s (6 k-points) on 16 vCPUs, summing to 2.4 min.", "r²SCAN DFPT permittivity and Born charges with their ground state (9 atoms, 49 k-points, further k-points of its own for the field's response): 3 s on one H100 GPU.", "phono3py and our own script, phonon Boltzmann transport with three-phonon scattering and randomly sampled four-phonon processes, after a fit of force constants to given forces (9 atoms, 1,089 three-phonon q-points): 27 min on 16 vCPUs (Intel Xeon).", "Together these used 11 vCPU-hours and 3 s of an H100."]}}